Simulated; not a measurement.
{"formula": "In2S3", "space_group": "R-3c", "property": "point defect", "of": {"defect": "interstitial S"}, "method": {"name": "HSE06 supercell at one k-point, with the atoms held where r²SCAN left them after a search in PBEsol, and corrected for its size", "program": "VASP 6.6.1, with our DFT code for the band gap and the permittivities, and pydefect 0.10.1 for the correction", "known_error": "This sort of defect wasn't checked systematically, but donors' levels deeper than 0.1 eV were 0.3 eV from measured ones on average, and anion vacancies' 0.5 eV."}, "notes": ["Charges from +4 to −2 were calculated, in a supercell of 50 atoms whose images lie 9.6 Å apart. There, at one mean-value k-point, away from Γ, VASP relaxed 23 defect structures with PBEsol, and then, with r²SCAN, the best at each charge that the defect held. A relaxation stops, often at its first step in the second functional, once it is predicted to gain under 4 meV more in the first or 8 meV in the second, and that gain is counted. One that runs out of steps may have up to 50 meV left. The size correction (after Kumagai and Oba) uses a static permittivity of 17 to 22 by axis.", "Only the nearest neighbours are listed, so longer bonds may be left out.", "The remaining notes are on the crystal's structure and ground state.", "The measured crystal that matches it was made under high pressure, and may be only metastable at normal pressure.", "A real form can lie above another if it is made at high pressure or temperature. DFT can also misrank two forms, as r²SCAN puts rutile above anatase, and hcp Co above bcc."], "values": {"host_band_gap_eV": 1.39, "stable_charges": [4, 2, 0], "further_charges_may_be_stable": true, "transition_levels": [{"charges": "+4/+2", "above_valence_band_eV": 0.63, "below_conduction_band_eV": 0.77}, {"charges": "+2/0", "above_valence_band_eV": 1.12, "below_conduction_band_eV": 0.27}]}, "structure": {"cell": {"a": 6.6, "c": 17.729}, "sites": [["In", "12c", 0, 0, 0.1456], ["S", "18e", 0.2996, 0, 0.25]], "relaxed_in": "r²SCAN", "starting_structure": "a measured one from the Crystallography Open Database"}, "ground_state": {"method": "r²SCAN", "program": "our DFT code", "energy_above_hull_meV_per_atom": 21, "magnetic_order": "none"}, "notes_on_the_results": {"notes": ["VASP then ran HSE06 on five of the defect's structures and on the perfect cell, with the atoms held. Those are the states that were stable in r²SCAN or might become so, and the hybrid hasn't tested any other charge. The valence-band top is the perfect cell's highest level, moved by r²SCAN's step from its k-point to the true top, and the gap of 1.4 eV is HSE06's by our DFT code.", "As the Fermi level rises through the gap, the defect's charge goes from +4 to +2, then 0. (+4/+2) lies 0.63 eV above the valence-band top and 0.77 eV below the conduction-band bottom. It takes more than one electron at once (negative U), and there the charge +3 lies 0.12 eV higher. (+2/0) lies 1.12 eV above the valence-band top and 0.27 eV below the conduction-band bottom. It takes more than one electron at once (negative U), and there the charge +1 lies 0.21 eV higher. No negative state was found to be stable in the gap.", "Counting from the valence-band top, the study from r²SCAN's energies, in the same gap, has (+4/+3) at 0.57 eV; (+3/+2) at 0.61 eV; (+2/0) at 1.07 eV.", "At a charge of 0, it has 1 S at 2.05 Å, and one S atom has moved 1.1 Å away from it. At a charge of +2, it has 2 S at 2.03 to 2.09 Å. At a charge of +4, it has 3 S at 2.07 to 2.12 Å.", "The search stops at a charge of +4, though the defect has more electrons to lose. So a level may be missing where the Fermi level is low. Not every starting structure settled in the search for a distortion that traps an electron at a charge of +2, so a lower state at a charge of +1 may have been missed.", "The remaining notes are on the crystal's structure and ground state.", "The crystal lies 21 meV per atom above another structure of this formula, a measured one (COD 4000813) in space group I4_1/amd.", "At its size, the gap in r²SCAN is typically 20 to 40% too narrow, by our tests, and can be under half the real one."]}, "run_times": {"this_property": ["Our DFT code, r²SCAN single point (10 atoms, 50 k-points): 3 s on 4 vCPUs (AMD EPYC 9R45).", "Our DFT code, HSE06 single point with band energies (10 atoms, 4×4×4 k-mesh, bands at 2 k-points): 26 s on 16 vCPUs (AMD EPYC).", "Our DFT code, r²SCAN single point with band energies (10 atoms, 108 k-points, bands at 4 k-points): 4 s on 4 vCPUs (AMD EPYC 9R45).", "Our DFT code, r²SCAN DFPT Γ-point phonons, permittivity and Born charges with their ground state (10 atoms, 100 k-points, 8×8×8 k-mesh for the density and further k-points of its own for the field's response): 2.5 min on 4 vCPUs (Intel Xeon 6975P-C).", "pydefect, finite-size charge corrections, 28 runs: 1 to 3 s each on 4 vCPUs, summing to 57 s.", "Its runs, timed or not, include those on the perfect crystal, and the semilocal search for the defect's structures."]}}